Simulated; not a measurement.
{"formula": "Sr6CaZr(BO3)6", "space_group": "R-3", "property": "point defect", "of": {"defect": "Li on Ca's site"}, "method": {"name": "r²SCAN supercell at one k-point, searched from several starting structures in PBEsol, corrected for its size, and set against HSE06's band edges", "program": "VASP 6.6.1, with our DFT code for the band edges and the permittivity, and pydefect 0.10.1 for the correction", "known_error": "Twenty-four acceptors' levels were 0.26 eV from measured ones on average, and mostly too deep; formation energies were 0.5 eV off for Schottky and Frenkel pairs, nearly all in halides, and a like calculation of neutral oxygen vacancies was 0.8 eV off."}, "notes": ["Charges from +3 to −1 were calculated, in a supercell of 128 atoms whose images lie 12.3 Å apart. There, at one mean-value k-point, away from Γ, VASP relaxed 18 defect structures with PBEsol, and then, with r²SCAN, the best at each charge that the defect held. A relaxation stops, often at its first step in the second functional, once it is predicted to gain under 4 meV more in the first or 8 meV in the second, and that gain is counted. One that runs out of steps may have up to 50 meV left. The size correction (after Kumagai and Oba) uses a static permittivity of 11.7 to 12.0 by axis.", "The remaining notes are on the crystal's structure and ground state.", "The gap in r²SCAN is typically 20 to 30% too narrow, by our tests."], "structure": {"cell": {"a": 12.298, "c": 9.349}, "sites": [["Sr", "18f", 0.0365, 0.4664, 0.3133], ["Ca", "3a", 0, 0, 0], ["Zr", "3b", 0, 0, 0.5], ["B", "18f", 0.0598, 0.1968, 0.2371], ["O", "18f", 0.006, 0.264, 0.1906], ["O", "18f", 0.0353, 0.8673, 0.1531], ["O", "18f", 0.0449, 0.1601, 0.3819]], "relaxed_in": "r²SCAN", "starting_structure": "a calculated one from the Materials Cloud three-dimensional crystals database, as copied in the data set Massive Atomic Diversity"}, "values": {"host_band_gap_eV": 6.08, "stable_charges": [1, -1], "further_charges_may_be_stable": true, "transition_levels": [{"charges": "+1/-1", "above_valence_band_eV": 0.9, "below_conduction_band_eV": 5.18}], "formation_energy_with_fermi_level_at_valence_band_top_eV": {"+2": 1.96, "+1": 1.72, "0": 2.7, "-1": 3.52}, "formation_energy_with_fermi_level_in_mid_gap_eV": 0.48, "growth_for_these_energies": {"favours_the_defect": "most", "chemical_potentials_from_elements_at_0_K_eV": {"Li": -2.95, "Ca": -6.01}, "in_equilibrium_with": ["O₂ gas at 1000 K and 1 bar", "solid Sr₃(BO₃)₂ from the Materials Project", "solid SrZr(BO₃)₂ from OQMD", "solid LiSrBO₃ from the Materials Project", "solid Li₂Sr₄B₁₂O₂₃ from the Materials Project"]}}, "ground_state": {"method": "r²SCAN", "program": "our DFT code", "energy_above_hull_meV_per_atom": 0, "magnetic_order": "none"}, "notes_on_the_results": {"notes": ["Aligned by the mean electrostatic potential, HSE06's valence-band top lies 0.84 eV below r²SCAN's, and its conduction-band bottom 0.39 eV above r²SCAN's, whose gap is 4.85 eV with the supercell's settings. Unless it is said below, a deep level stays put while those edges move, so its depth changes by that edge's shift.", "The level (+1/−1) takes more than one electron at once, but there the charge 0 lies 0.08 eV higher, so near that a negative U isn't shown.", "At a charge of −1, it has 3 O at 2.12 to 2.15 Å, where Ca had 6 O at 2.37 Å (of which 3 O are now 2.67 to 2.71 Å away), and lies 0.4 Å off the site. At a charge of +1, it has 4 O at 2.02 to 2.20 Å, where Ca had 6 O at 2.37 Å (of which 2 O are now 2.69 to 3.01 Å away), and lies 0.7 Å off the site, and one B atom has moved 1.1 Å towards the defect's site, and two O have formed a bond of 1.55 Å.", "The following capture's numbers are only for information, and aren't settled, since its level may in truth be shallow. At a charge of 0 the defect can capture an electron from the conduction-band bottom, which frees 5.26 eV. The atoms then move, by 6.5 amu^½ Å in mass-weighted distance, and give 2.58 eV to phonons, so the emission peaks at 2.68 eV. Of that relaxation, 0.41 eV is the correction for the cell's size, mostly for the ions' polarisation beyond it. The motion and its forces are only those within the cell. By the forces that set off that motion, the phonons' mean energy is 61 meV, and so the Huang–Rhys factor is 42. That makes the band 0.93 eV wide at half its height in the cold, and 1.03 eV at 300 K. The two states' parabolas cross 0.69 eV up, which is the classical barrier to capture without light. Any error in HSE06's gap passes into these energies. This capture is at the level (0/−1), 0.82 eV above the valence-band top and 5.26 eV below the conduction-band bottom. That isn't among the levels above, since the state at a charge of 0 misses being stable by 0.08 eV where it comes nearest. In that state, with one unpaired electron and 92% of the atoms' spin on two O, it has 5 O at 2.07 to 2.54 Å, where Ca had 6 O at 2.37 Å (of which 1 O is now 2.89 Å away), and lies 0.5 Å off the site, and one B atom has moved 0.8 Å towards the defect's site.", "O₂ is taken as no richer than at 1000 K and 1 bar, and all else is at 0 K. With the Fermi level less than 2.56 eV below the conduction-band bottom its energy is below zero, so it would form until it had pushed the Fermi level back.", "At a charge of +2, where it isn't stable, the last carriers may be the band's own, which only so small a cell holds near the defect. This Li has no valence electron left to give once the defect's charge is −1, so at +1 the further holes are on the host's atoms. Only the nearest neighbours are listed, so longer bonds may be left out. HSE06 often makes so wide a gap too narrow, by a few tenths of an eV or, in the widest, by over 2 eV, so levels may lie further from one edge or both than is given, and one just inside the true gap may be missed. The edges' error also passes into the formation energies of charged states, and of those with a shallow or localised carrier."]}, "run_times": {"this_property": ["Our DFT code, r²SCAN single point (32 atoms, 3×3×3 k-mesh): 9 s on 4 vCPUs (Intel Xeon 6975P-C).", "Our DFT code, HSE06 single point with band energies (32 atoms, 3×3×3 k-mesh, bands at 1 k-point): 1.8 min on 16 vCPUs (AMD EPYC).", "Our DFT code, r²SCAN single point with band energies (32 atoms, 54 k-points, bands at 4 k-points): 10 s on 16 vCPUs (AMD EPYC).", "Our DFT code, r²SCAN DFPT Γ-point phonons, permittivity and Born charges with their ground state (32 atoms, 3×3×3 k-mesh, further k-points of its own for the field's response): 59 s on 16 vCPUs (AMD EPYC).", "pydefect, finite-size charge corrections, 19 runs: 2 to 3 s each on 4 vCPUs, summing to 48 s.", "Its runs, timed or not, include those on the perfect crystal, and any on an element, but not those behind its hull of competing phases."]}}